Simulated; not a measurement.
{"formula": "Pt5Ge2", "space_group": "C2/c", "property": "plasma frequency and Fermi velocity", "method": {"name": "r²SCAN", "program": "The DFT code and BoltzTraP2 26.3.1", "known_error": "In our tests on 28 metals, its plasma frequencies missed the measured ones by 13% in the median and were mostly too high, most of all in the magnets Fe and FeSn, at 1.7 and 2.6 times the measured."}, "notes": ["BoltzTraP2 interpolated the bands from 5730 irreducible k-points. The sums over the Fermi surface are at 300 K, without spin–orbit coupling. The plasma frequency is Drude's, unscreened. All electrons are taken to have one mean free path λ, which isn't calculated. Correlations that make electrons heavier are left out."], "structure": {"cell": {"a": 10.867, "b": 5.615, "c": 7.484, "beta": 96.33}, "sites": [["Pt", "4e", 0, 0.0927, 0.25], ["Pt", "8f", 0.1216, 0.2545, 0.9572], ["Pt", "8f", 0.1337, 0.2319, 0.5784], ["Ge", "8f", 0.1657, 0.401, 0.2681]], "relaxed_in": "r²SCAN", "starting_structure": "a calculated one from the Open Quantum Materials Database"}, "values": {"plasma_frequency_eV": 3.3, "rms_fermi_velocity_1e5_m_per_s": 3.82, "resistivity_times_mean_free_path_1e-16_ohm_m2": 18.9, "lowest_plasma_frequency_eV": 2.81, "highest_plasma_frequency_eV": 3.9, "resistivity_times_mean_free_path_along_best_axis_1e-16_ohm_m2": 14.0, "resistivity_times_mean_free_path_along_worst_axis_1e-16_ohm_m2": 25.4}, "ground_state": {"method": "r²SCAN", "program": "dft", "energy_above_hull_meV_per_atom": 3, "magnetic_order": "none"}, "notes_on_the_results": {"notes": ["The plasma frequency is 3.90 eV at 2° from the normal to the ab plane, 3.07 along b and 2.81 at 2° from a, with a root mean square of 3.30. On their own k-mesh, these sums have 0.46 states per eV and atom at the Fermi level.", "The resistivity times λ is 14.0 × 10⁻¹⁶ Ω m² normal to the ab plane, 21.0 along b and 25.4 along a, with a harmonic mean of 18.9."]}, "run_times": {"this_property": ["r²SCAN single point with band energies, 17 runs (14 atoms, 240 k-points): from 19 s (bands at 112 k-points) to 77 s (bands at 819 k-points) on 16 vCPUs (AMD EPYC), summing to 13 min.", "BoltzTraP2, band interpolation and Boltzmann transport, 4 runs (14 atoms, 6 bands): from 6 s (112 irreducible k-points) to 24 s (1,822 irreducible k-points) on 4 vCPUs (AMD EPYC), summing to 45 s.", "BoltzTraP2, band interpolation and Boltzmann transport (14 atoms, 6 bands, 5,730 irreducible k-points): 96 s on 32 vCPUs (AMD EPYC).", "Together these used 4.3 vCPU-hours."]}}